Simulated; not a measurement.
{"formula": "Sc2S", "space_group": "P6_3mc", "property": "phonon-limited electrical resistivity", "method": {"name": "An attempt at harmonic phonons and their coupling to each spin's electrons by linear response in PBEsol, without spin–orbit coupling", "program": "dft", "known_error": "It leaves out magnons and disorder of the spins, and in our tests it gave 0.24 to 0.79 times the measured resistivities of seven magnets that are ordered at 300 K, and Fe's current a polarisation of 21%, against 77% measured in a film (arXiv:2412.20531)."}, "notes": ["It's in PBEsol since we don't run r²SCAN's linear response on magnets."], "caution": "The crystal's structure or ground state is in some doubt; see the notes after the results.", "values": {"resistivity_300K_microohm_cm": null}, "structure": {"cell": {"a": 3.54, "c": 11.445}, "sites": [["Sc", "2a", 0, 0, 0], ["Sc", "2b", "1/3", "2/3", 0.232], ["S", "2b", "1/3", "2/3", 0.8658]], "relaxed_in": "r²SCAN", "starting_structure": "a calculated one from the Alexandria database"}, "ground_state": {"method": "r²SCAN", "program": "dft", "energy_above_hull_meV_per_atom": 36, "magnetic_order": "ferromagnetic", "kind_of_order_is_decided_in_this_method": false}, "notes_on_the_results": {"notes": ["No value is given. PBEsol loses its moments, so the response would be of another state than the ground state's. Either state may be the real one.", "The remaining notes are on the crystal's structure and ground state.", "Another structure of this formula, one from OQMD in space group P4/nmm, lies 16 meV per atom below the crystal.", "The magnetic order is undecided, since the lowest states are too close to rank with confidence. DFT often gives a metal weak moments that the real one lacks, so this one's may not be real."]}, "run_times": {"this_property": ["PBEsol single point, 3 runs (6 atoms): from 7 s (98 k-points, spin-polarised) to 30 s (980 k-points, spin-polarised) on 4 vCPUs (Intel Xeon), summing to 48 s.", "PBEsol relaxation (6 atoms, 484 k-points, spin-polarised, 5 steps): 37 s on 4 vCPUs (Intel Xeon).", "Together these used 5.7 vCPU-minutes."]}}